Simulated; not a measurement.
{"formula": "MgMnSnO4", "space_group": "Imma", "property": "effective masses", "method": {"name": "r²SCAN+U without spin–orbit coupling or phonons, as the bare bands' conductivity masses, averaged over each edge's carriers at 300 K", "program": "The DFT code and BoltzTraP2 26.3.1"}, "notes": ["A carrier's mass is the harmonic mean over directions.", "The distance to the next band is the least at one k-point, among the states within 0.1 eV of the edge.", "The moments are held in their order, which a real crystal may have lost at 300 K. Another order, even of nearly the same energy, can halve or double a heavy mass.", "These masses can depend strongly on the U, and with the same U two codes differed by a quarter in one of our tests. Real carriers in such a crystal may hop as small polarons, which are left out.", "Coordinates of k are in the reciprocal axes of the conventional cell.", "The remaining notes are on the crystal's structure and ground state.", "In our tests on oxides of divalent Mn or Ni, the gap in r²SCAN with a U was mostly too narrow, by up to 1.8 eV.", "r²SCAN+U can choose the wrong magnetic order, or give one to a crystal that really has none."], "caution": "Some of these results are doubtful; see the notes after them.", "values": {"electron_mass_mₑ": 0.32, "electron_masses_by_direction_mₑ": {"along c": 0.32, "along b": 0.32, "along a": 0.33}, "electron_density_of_states_mass_mₑ": 0.32, "effective_density_of_conduction_states_at_300_K_per_cm3": 4.5e+18, "conduction_bottom_at": "Γ", "distance_to_the_next_conduction_band_of_its_spin_eV": 2.51, "hole_mass_mₑ": 3.8, "hole_masses_by_direction_mₑ": {"along b": 1.6, "along c": 10, "along a": 21}, "hole_density_of_states_mass_mₑ": 8.1, "effective_density_of_valence_states_at_300_K_per_cm3": 5.8e+20, "valence_top_at": "near k = (0.22, 0, 0)", "distance_to_the_next_valence_band_of_its_spin_eV": 0.05}, "structure": {"cell": {"a": 6.129, "b": 6.282, "c": 8.732}, "sites": [["Mg", "4c", 0.25, 0.25, 0.25], ["Mn", "4e", 0, 0.25, 0.6386], ["Sn", "4a", 0, 0, 0], ["O", "8h", 0, 0.0236, 0.2323], ["O", "8i", 0.2277, 0.25, 0.0063]], "relaxed_in": "r²SCAN+U (U = 1.7 eV on Mn)", "starting_structure": "a guess, made by putting other elements into another crystal's structure, and relaxing or resizing it with learned potentials"}, "ground_state": {"method": "r²SCAN+U", "program": "dft", "energy_above_hull_meV_per_atom": 0, "magnetic_order": "antiferromagnetic"}, "notes_on_the_results": {"notes": ["The valence band comes within 0.02 eV of its top at Γ too."], "on_the_method": {"known_error": "We have no test on magnets or on bands as narrow as its holes', whose masses depend strongly on the functional and the U, and whose real carriers often hop as small polarons."}}, "run_times": {"this_property": ["r²SCAN+U single point with band energies, 7 runs (14 atoms, 6×6×6 k-mesh, spin-polarised): from 13 s (bands at 1 k-point) to 57 s (bands at 320 k-points) on 16 vCPUs (AMD EPYC), summing to 3.7 min.", "BoltzTraP2, band interpolation and Boltzmann transport (14 atoms, 8 bands, 632 irreducible k-points): 24 s on 4 vCPUs (AMD EPYC).", "Together these used 61 vCPU-minutes."]}}